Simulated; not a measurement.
{"formula": "Ca6In2O", "space_group": "Fm-3m", "property": "plasma frequency and Fermi velocity", "method": {"name": "r²SCAN", "program": "The DFT code and BoltzTraP2 26.3.1", "known_error": "In our tests on 28 metals, its plasma frequencies missed the measured ones by 13% in the median and were mostly too high, most of all in the magnets Fe and FeSn, at 1.7 and 2.6 times the measured."}, "notes": ["BoltzTraP2 interpolated the bands from 45 irreducible k-points. The sums over the Fermi surface are at 300 K, without spin–orbit coupling. The plasma frequency is Drude's, unscreened. All electrons are taken to have one mean free path λ, which isn't calculated. Correlations that make electrons heavier are left out.", "These are the figures of the magnetic order that is given, and can change much with that order.", "The remaining notes are on the crystal's structure and ground state.", "r²SCAN can give a metal moments that are too large, or that the real one lacks, and can choose the wrong order."], "structure": {"cell": {"a": 9.946}, "sites": [["Ca", "24e", 0.2406, 0, 0], ["In", "8c", 0.25, 0.25, 0.25], ["O", "4a", 0, 0, 0]], "relaxed_in": "r²SCAN", "starting_structure": "a calculated one from the Alexandria database"}, "values": {"plasma_frequency_eV": 2.81, "rms_fermi_velocity_1e5_m_per_s": 4.14, "resistivity_times_mean_free_path_1e-16_ohm_m2": 29.3, "spin_polarisation_of_current_percent": -60}, "ground_state": {"method": "r²SCAN", "program": "dft", "energy_above_hull_meV_per_atom": 46, "magnetic_order": "ferromagnetic"}, "notes_on_the_results": {"notes": ["The mean plasma frequency is 1.26 eV for the majority spin and 2.51 eV for the minority spin, which add in squares. In these sums the two spins have 0.11 and 0.37 states per eV and atom, with root-mean-square velocities of 3.84 and 4.23 × 10⁵ m/s. With one relaxation time, the current's spin polarisation is 60%, in favour of the minority spin."]}, "run_times": {"this_property": ["r²SCAN single point with band energies (9 atoms, 7×7×7 k-mesh, bands at 20 k-points, spin-polarised): 25 s on 4 vCPUs (AMD EPYC).", "r²SCAN single point with band energies, 2 runs (9 atoms, 7×7×7 k-mesh, spin-polarised): 9 s (bands at 45 k-points) and 36 s (bands at 320 k-points) on 16 vCPUs (AMD EPYC).", "BoltzTraP2, band interpolation and Boltzmann transport, 2 runs (9 atoms, 9 bands): 6 s (45 irreducible k-points) and 7 s (20 irreducible k-points) on 4 vCPUs (Intel Xeon).", "Together these used 15 vCPU-minutes."]}}